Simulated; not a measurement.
{"formula": "Rb2NiCl5", "space_group": "I4mm", "property": "refractive index and optical absorption", "method": {"name": "r²SCAN+U+rVV10 by independent particles, moved to HSE06's gap, without excitons, local fields, phonons or spin–orbit coupling", "program": "dft", "known_error": "We have no test on magnets, and in our tests on 54 other crystals with direct gaps over 1.2 eV, it missed the refractive index measured below the gap by 3% on average."}, "notes": ["HSE06 can hold up moments and open a false gap in a compound that is really a metal, as many with one d electron or a mixed valence are.", "The onsets share the error of HSE06's gap. In our tests on 44 magnetic insulators of 3d metals, HSE06 missed the measured gap, mostly an edge of absorption, by 0.7 eV on average, and was usually too wide.", "Coordinates of k are in the reciprocal axes of the conventional cell.", "The remaining notes are on the crystal's structure and ground state.", "In our tests on five chlorides and bromides, the gap in r²SCAN with a U was up to 1.5 eV too narrow.", "r²SCAN+U+rVV10 can choose the wrong magnetic order, or give one to a crystal that really has none."], "caution": "Some of these results are doubtful; see the notes after them.", "values": {"refractive_index_at_long_wavelengths": 2.07, "electronic_permittivity": 4.27, "refractive_index_at_589_nm": 1.6, "refractive_index_at_589_nm_by_polarisation": {"across c": 1.79, "along c": 1.13}, "birefringence_at_long_wavelengths": 0.384, "birefringence_at_589_nm": 0.658, "abbe_number": null, "onset_of_direct_absorption_at_1_per_μm_eV": 1.64, "onset_above_band_gap_eV": 0.18, "onset_of_direct_absorption_at_10_per_μm_eV": 1.67, "direct_absorption_at_589_nm_per_μm": 20, "efficiency_of_an_ideal_solar_cell_0.5_μm_thick_by_direct_absorption_percent": 25.5}, "structure": {"cell": {"a": 7.018, "c": 9.211}, "sites": [["Rb", "4b", 0, 0.5, 0], ["Ni", "2a", 0, 0, 0.2197], ["Cl", "2a", 0, 0, 0.9706], ["Cl", "8c", 0.2231, 0.2231, 0.2528]], "relaxed_in": "r²SCAN+U+rVV10 (U = 2.4 eV on Ni)", "starting_structure": "a calculated one from the Alexandria database"}, "ground_state": {"method": "r²SCAN+U+rVV10", "program": "dft", "energy_above_hull_meV_per_atom": 85, "magnetic_order": "ferromagnetic"}, "notes_on_the_results": {"notes": ["Every transition is moved up by 0.90 eV, which makes the least direct gap 1.64 eV, as in HSE06. The band gap in HSE06 is 1.46 eV, and without phonons nothing is absorbed between the two.", "The transition across r²SCAN+U+rVV10's least direct gap, at the zone-boundary point k = (0.5, 0.5, 0), is weak: its Kane energy 2|p|²/m is 0.29 eV, as a mean over polarisations (0.43 across c and 0.00 along c). The first transition at that point whose mean Kane energy is 1 eV or more lies 2.75 eV higher. But absorption is strong just above that gap, so the transition across the least direct gap doesn't describe the edge.", "The polarisations' onsets lie close together: their spread, from where one reaches 1 per μm to where all do, is 0.02 eV.", "Up to 9 eV, the mean ε₂, smoothed by 0.1 eV, has 5 peaks, of which the lowest in energy and the most prominent are 6.6 at 1.8 eV, 1.3 at 3.6 eV, 2.8 at 4.3 eV and 1.1 at 5.9 eV.", "Light of 589 nm lies above the direct gap, so the index there is the real part of a complex one, which we haven't tested and which can change fast with the wavelength. The mean index doesn't rise from 656 nm to 486, where it is 1.94 and 1.53, so it has no Abbe number.", "Sunlight (AM1.5G) offers 30.6 mA/cm² above the band gap of 1.46 eV, of which a film 500 nm thick on a mirror, with no reflection at its front, absorbs 24.0 by direct transitions. With only the radiative loss of a perfect absorber with that gap, a film's efficiency would be 25.5%. That is as uncertain as the absorption near the edge.", "The shift exceeds the gap that it corrects, so the strength of the absorption near the edge is uncertain. Where that absorption is strong, the index is uncertain too, even at long wavelengths. In a magnet one shift for all transitions is crude, and those within an ion's own shell, which colour many such crystals, are missing.", "The remaining notes are on the crystal's structure and ground state.", "Another structure of this formula, one from OQMD in space group P4/mmm, lies 14 meV per atom below the crystal."]}, "run_times": {"this_property": ["HSE06 single point with band energies (8 atoms, 3×3×3 k-mesh, bands at 5 k-points, spin-polarised): 15 s on 16 vCPUs (AMD EPYC).", "r²SCAN+U+rVV10 single point with independent-particle optics (8 atoms, 256 k-points, 82 bands, k·p interpolation between the k-points, spin-polarised): 2.3 min on 4 vCPUs (Intel Xeon).", "r²SCAN+U+rVV10 single point with independent-particle optics (8 atoms, 256 k-points, 1 k-point for the optics, 18 empty bands, spin-polarised): 2.1 min on 4 vCPUs (Intel Xeon).", "Together these used 22 vCPU-minutes."]}}